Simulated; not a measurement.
{"formula": "FeGa2TeO8", "space_group": "Cmmm", "property": "altermagnetism and spin splitting", "method": {"name": "r²SCAN+U (U = 2.5 eV on Fe)", "program": "dft", "known_error": "Its classing of a given order agreed with a second analysis for all 137 antiferromagnets in our tests, so it is as sure as the calculated order and structure."}, "notes": ["These values belong to the calculated collinear order, which may well not be the real one, and another order would have others.", "The values leave out spin–orbit coupling.", "The remaining notes are on the crystal's structure and ground state.", "r²SCAN+U can choose the wrong magnetic order, or give one to a crystal that really has none."], "caution": "The crystal's structure or ground state is in some doubt; see the notes after the results.", "values": {"is_altermagnet": false, "largest_spin_moment_within_a_sphere_μB": 3.55}, "structure": {"cell": {"a": 6.261, "b": 6.53, "c": 6.051}, "sites": [["Fe", "2a", 0, 0, 0], ["Ga", "4l", 0, 0.5, 0.2462], ["Te", "2d", 0, 0, 0.5], ["O", "4g", 0.301, 0, 0], ["O", "4h", 0.3046, 0, 0.5], ["O", "8n", 0, 0.1928, 0.2585]], "relaxed_in": "r²SCAN+U (U = 2.5 eV on Fe)", "starting_structure": "a calculated one from the Alexandria database"}, "ground_state": {"method": "r²SCAN+U", "program": "dft", "energy_above_hull_meV_per_atom": 83, "magnetic_order": "antiferromagnetic", "kind_of_order_is_decided_in_this_method": false}, "notes_on_the_results": {"notes": ["In the calculated order, spins are parallel out to 4.52 Å, and opposed in all of the Fe–Fe pairs at 6.05 Å and in none at 6.26 Å. The real crystal's pattern can be another.", "It isn't an altermagnet, since a translation takes one spin's atoms to the other's, which makes the two spins' bands the same at every k-point. None of the orders that were searched is one.", "The remaining notes are on the crystal's structure and ground state.", "The magnetic order is undecided, since the lowest states are too close to rank with confidence.", "The ground state's Fermi level lies about 1.2 eV below a gap of about 1.0 eV, with 2 holes between them for every 24 atoms.", "The crystal comes out as a metal with its U, which suits insulators: a U favours moments, and an order of charges or orbitals that would open a gap can be missed."]}}